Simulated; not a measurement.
{"guest": "Si", "face": "CoAl(110)", "about": "Si on the face and between the atoms under it. That bears on whether it gathers at the face of a growing film of CoAl, or is buried in it. The face was cut from the crystal with a = 2.84 Å, with Al and Co outermost. It's the face that NiAl and RhAl have lowest in rev-vdW-DF2, and its surface energy is 5% above that of CoAl's own lowest, (210), at the middle of the film's range of chemical potentials. In r²SCAN+rVV10 a thinner clean slab has a lower magnetic state, which isn't used.", "coverage": "1 Si atom in the cell, or 1.5 on each nm²", "method": "Plane-wave PAW DFT in VASP 6.6.1, with its usual datasets at 450 eV. rev-vdW-DF2 made the structures, from the proposals of the learned potential PET-MAD. RPBE, BEEF-vdW and r²SCAN+rVV10 are single points on those, with all lengths scaled to each one's own lattice. The face is an ideal one, in a small cell with no other defect, and energies are electronic unless they say otherwise. The slab is Al36Co36, 10.1 Å thick with its lowest 24 atoms held, in a cell of 0.68 nm² by 23.5 Å. Its k-mesh is 3×3 for structures and 4×4 shifted for energies, which are extrapolated from a Gaussian smearing of 0.2 eV, and have a dipole correction. The slab's runs have no spin, and each state was tested for a magnet from one start in rev-vdW-DF2. Against rev-vdW-DF2's, lengths are +1.3% in RPBE, +0.7% in BEEF-vdW, -0.7% in r²SCAN+rVV10. A depth is measured from the surface that a ball of radius 4 Å traces as it rolls over the film's nuclei. An atom is on the face where that is negative, shallow down to 2.15 Å, and deep from there to 4.3 Å.", "search": "PET-MAD relaxed 112 starts of the atom, on the face and under it, and found 3 minima that leave the other atoms on their sites. DFT relaxed the lowest few of each zone, and also started in up to three shallow holes where PET-MAD has no minimum. A zone's state is the lowest that ended there. Any structure in which whole planes of the film had slid was set aside, even if lower, since these values are for the unfaulted film.", "known_errors": ["Our check against measurements, mostly quoted ones, had only lone atoms in pure metals, with no halogen and only two on a lattice site. It added the interstitials' zero-point energies. For the deepest H's energy against the enthalpy of solution in the bulk, in 14 cases (H), rev-vdW-DF2 was off by a mean 0.11 eV (24% of their mean size), and by 21% in the changes between them, which met our mark. The first figure is 42% in RPBE, 52% in BEEF-vdW and 23% in r²SCAN+rVV10. For the face's state against the deepest, beside the enthalpy of segregation, in 15 cases (C, S, Si and H), rev-vdW-DF2 was off by a mean 0.29 eV (23% of their mean size), and by 56% in the changes between them, which missed our mark. The first figure is 25% in RPBE, 25% in BEEF-vdW and 30% in r²SCAN+rVV10. Those on a lattice site were off by 0.70 eV (50%) and 0.75 eV (79%), against measurements that we had marked beforehand as weak.", "In random samples, the differences between a case's states and tops moved by a mean 0.01 eV (1% of their mean size) and at most 0.10 eV, in 174 cases, with two more k-points each way in rev-vdW-DF2. Lone atoms' formation energies then moved by a mean 0.01 eV (1% of their mean size) and at most 0.14 eV, in 171 cases. The Bader charges' grid wasn't tested.", "Our DFT code, a second code with its own datasets, differed on the energies between states and tops by a mean 0.02 eV (1% of their mean size) and at most 0.14 eV, in 122 cases, and in r²SCAN+rVV10 by a mean 0.02 eV (1% of their mean size) and at most 0.15 eV, in 122 cases. It didn't repeat the formation energies.", "On lattice sites, a larger slab moved those differences in rev-vdW-DF2 by a mean 0.11 eV (13% of their mean size) and at most 0.53 eV, in 18 cases, and the formation energies by a mean 0.09 eV (5% of their mean size) and at most 0.59 eV, in 20 cases.", "Between the atoms, a larger slab moved those differences in rev-vdW-DF2 by a mean 0.08 eV (4% of their mean size) and at most 0.37 eV, in 9 cases, and the formation energies by a mean 0.05 eV (4% of their mean size) and at most 0.20 eV, in 9 cases.", "With three times the starts, on the same potential, 1 of 119 states and 1 of 15 tops were new or over 0.05 eV lower."], "states": {"on the face": {"formation_energy_eV": {"from": "solid Si", "rev-vdW-DF2": -0.47, "RPBE": -0.42, "BEEF-vdW": -0.36, "r²SCAN+rVV10": -0.48, "range": "0.12 eV, 28% of their mean size", "signs": "agree"}, "in_rev-vdW-DF2": {"depth_Å": -1.96, "height_over_the_clean_face's_outermost_atoms_Å": 1.58, "nearest_neighbours_Å": {"Co": [2.21, 2.21], "Al": [2.66, 2.66]}, "bader_charge_e": 0.04, "largest_move_of_a_film_atom_Å": 0.11, "strain_energy_of_the_film_without_its_guests_on_the_structures_mesh_eV": 0.14, "wavenumbers_cm-1": "174 219 314", "it_and_its_neighbours_Å": "Si 0.00 0.00 1.58; Co 0.47 -1.33 -0.12; Co -0.47 1.33 -0.12; Al -1.96 -0.70 -0.07; Al 1.96 0.70 -0.07"}}, "shallow": "No minimum was found that leaves the other atoms on their sites. DFT's starts there ended 4 with one of the film's atoms moved by over 1.5 Å. The lowest structure at that depth, with one of the film's atoms moved by over 1.5 Å, lies -0.27 eV from the state on the face, in rev-vdW-DF2 on the structures' mesh.", "deep": "No minimum was found that leaves the other atoms on their sites. DFT's starts there ended 2 with one of the film's atoms moved by over 1.5 Å. The lowest structure at that depth, with one of the film's atoms moved by over 1.5 Å, lies +2.49 eV from the state on the face, in rev-vdW-DF2 on the structures' mesh."}, "doubts": ["Some of these results are doubtful; see the notes after them."], "notes_on_the_results": {"doubts": ["The state on the face isn't the lowest that was found. A structure with one of the film's atoms moved by over 1.5 Å lies 0.27 eV lower, in rev-vdW-DF2 on the structures' mesh, and such structures weren't sought for themselves."]}, "run_times": ["rev-vdW-DF2 single points on a crystal at several volumes in VASP, 2 runs (2 atoms): 338 to 395 s each on 16 vCPUs (AMD EPYC).", "RPBE single points on a crystal at several volumes in VASP, 2 runs (2 atoms): 23 to 24 s each on 16 vCPUs (AMD EPYC).", "BEEF-vdW single points on a crystal at several volumes in VASP, 2 runs (2 atoms): 388 to 395 s each on 16 vCPUs (AMD EPYC).", "r²SCAN+rVV10 single points on a crystal at several volumes in VASP, 2 runs (2 atoms): 83 to 367 s each on 16 vCPUs (AMD EPYC).", "a search with the learned potential PET-MAD, 3 runs (72 to 73 atoms): 66 to 342 s each on 16 vCPUs (AMD EPYC).", "rev-vdW-DF2 relaxation of a slab in VASP, with the learned potential PET-MAD choosing the steps, 10 runs (72 to 73 atoms): 583 to 3,159 s each on 16 vCPUs (AMD EPYC).", "rev-vdW-DF2 single point on a slab in VASP, with Bader's charges by critic2, 2 runs (72 to 73 atoms): 681 to 763 s each on 16 vCPUs (AMD EPYC, Intel Xeon).", "RPBE, BEEF-vdW and r²SCAN+rVV10 single points on a slab in VASP, 2 runs (72 to 73 atoms): 3,101 to 3,876 s each on 16 vCPUs (AMD EPYC).", "rev-vdW-DF2 test for spin in VASP (72 atoms): 4,205 s on 16 vCPUs (Intel Xeon).", "rev-vdW-DF2 test for spin, force constants of a guest, and single point without it in VASP (73 atoms): 3,388 s on 16 vCPUs (Intel Xeon)."]}